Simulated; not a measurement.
{"guest": "B", "face": "θ-CuAl₂(001)", "about": "B in place of Cu, from the face inwards. That bears on whether it gathers at the face of a growing film of CuAl2, or is buried in it. The face was cut from the crystal with a = 6.04, c = 4.87 Å, with Al outermost.", "method": "Plane-wave PAW DFT in VASP 6.6.1, with its usual datasets at 450 eV. rev-vdW-DF2 made the structures, from the proposals of the learned potential PET-MAD. RPBE, BEEF-vdW and r²SCAN+rVV10 are single points on those, with all lengths scaled to each one's own lattice. The face is an ideal one, in a small cell with no other defect, and energies are electronic unless they say otherwise. The slab is Al48Cu20, 11.9 Å thick with its lowest 24 atoms held, in a cell of 0.73 nm² by 25.7 Å. Its k-mesh is 3×3 for structures and 4×4 shifted for energies, which are extrapolated from a Gaussian smearing of 0.2 eV, and have a dipole correction. The slab's runs have no spin, and each state was tested for a magnet from one start in rev-vdW-DF2. Against rev-vdW-DF2's, lengths are +1.1% in RPBE, +0.4% in BEEF-vdW, -1.1% in r²SCAN+rVV10. The guest is counted from BH3 less 3/2 H2, in the gas, and the atom that it replaces from solid Cu, which needn't be in equilibrium with this compound.", "search": "One Cu atom was replaced in each of 2 of its planes. At each site, PET-MAD relaxed 32 starts up to 1.5 Å off the site, and DFT the lowest one or two that stayed within 2.4 Å of it and left the other atoms on theirs. Any structure in which whole planes of the film had slid was set aside, even if lower, since these values are for the unfaulted film. The guest may be lower between the atoms, on top of the face, or where a neighbour has filled the site, none of which is sought here, and nor is any barrier.", "known_errors": ["Our check against measurements, mostly quoted ones, had only lone atoms in pure metals, with no halogen and only two on a lattice site. It added the interstitials' zero-point energies. For the deepest H's energy against the enthalpy of solution in the bulk, in 14 cases (H), rev-vdW-DF2 was off by a mean 0.11 eV (24% of their mean size), and by 21% in the changes between them, which met our mark. The first figure is 42% in RPBE, 52% in BEEF-vdW and 23% in r²SCAN+rVV10. For the face's state against the deepest, beside the enthalpy of segregation, in 15 cases (C, S, Si and H), rev-vdW-DF2 was off by a mean 0.29 eV (23% of their mean size), and by 56% in the changes between them, which missed our mark. The first figure is 25% in RPBE, 25% in BEEF-vdW and 30% in r²SCAN+rVV10. Those on a lattice site were off by 0.70 eV (50%) and 0.75 eV (79%), against measurements that we had marked beforehand as weak.", "In random samples, the differences between a case's states and tops moved by a mean 0.01 eV (1% of their mean size) and at most 0.10 eV, in 174 cases, with two more k-points each way in rev-vdW-DF2. Lone atoms' formation energies then moved by a mean 0.01 eV (1% of their mean size) and at most 0.14 eV, in 171 cases. The Bader charges' grid wasn't tested.", "Our DFT code, a second code with its own datasets, differed on the energies between states and tops by a mean 0.02 eV (1% of their mean size) and at most 0.14 eV, in 122 cases, and in r²SCAN+rVV10 by a mean 0.02 eV (1% of their mean size) and at most 0.15 eV, in 122 cases. It didn't repeat the formation energies.", "On lattice sites, a larger slab moved those differences in rev-vdW-DF2 by a mean 0.11 eV (13% of their mean size) and at most 0.53 eV, in 18 cases, and the formation energies by a mean 0.09 eV (5% of their mean size) and at most 0.59 eV, in 20 cases.", "Between the atoms, a larger slab moved those differences in rev-vdW-DF2 by a mean 0.08 eV (4% of their mean size) and at most 0.37 eV, in 9 cases, and the formation energies by a mean 0.05 eV (4% of their mean size) and at most 0.20 eV, in 9 cases.", "With three times the starts, on the same potential, 1 of 119 states and 1 of 15 tops were new or over 0.05 eV lower."], "sites": [{"site_under_the_outermost_atoms_Å": 1.0, "the_guest_lies": "in the site", "formation_energy_eV": {"rev-vdW-DF2": 0.07, "RPBE": 0.29, "BEEF-vdW": 0.12, "r²SCAN+rVV10": 0.02, "range": "0.27 eV, 216% of their mean size", "signs": "too near zero to tell"}, "energy_over_that_at_3.5_Å_eV": {"rev-vdW-DF2": -0.39, "RPBE": -0.4, "BEEF-vdW": -0.44, "r²SCAN+rVV10": -0.43, "range": "0.05 eV, 12% of their mean size", "signs": "agree"}, "in_rev-vdW-DF2": {"move_off_the_site_Å": 0.26, "height_over_the_clean_face's_outermost_atoms_Å": -1.24, "nearest_neighbours_Å": {"Cu": [2.22], "Al": [2.36, 2.36, 2.36, 2.37, 2.56, 2.56, 2.56, 2.56]}, "bader_charge_e": -2.45, "largest_move_of_a_film_atom_Å": 0.33, "it_and_its_neighbours_Å": "B 0.00 0.00 -1.24; Cu 0.00 0.00 -3.45; Al 1.95 0.56 -0.03; Al 0.56 -1.95 -0.03; Al -0.56 1.95 -0.03; Al -1.95 -0.56 -0.03; Al 0.82 2.13 -2.39; Al 2.13 -0.82 -2.39; Al -2.13 0.82 -2.39; Al -0.82 -2.13 -2.39"}}, {"site_under_the_outermost_atoms_Å": 3.5, "the_guest_lies": "in the site", "formation_energy_eV": {"rev-vdW-DF2": 0.46, "RPBE": 0.69, "BEEF-vdW": 0.56, "r²SCAN+rVV10": 0.45, "range": "0.24 eV, 44% of their mean size", "signs": "agree"}, "in_rev-vdW-DF2": {"move_off_the_site_Å": 0.18, "height_over_the_clean_face's_outermost_atoms_Å": -3.65, "nearest_neighbours_Å": {"Cu": [2.16, 2.25], "Al": [2.51, 2.52, 2.52, 2.53, 2.56, 2.57, 2.6, 2.6]}, "bader_charge_e": -1.72, "largest_move_of_a_film_atom_Å": 0.42, "it_and_its_neighbours_Å": "B 0.00 0.00 -3.65; Cu -0.02 0.01 -5.80; Cu -0.02 0.01 -1.40; Al 2.12 -0.80 -4.73; Al -0.81 -2.12 -4.73; Al 0.79 2.14 -4.72; Al -2.15 0.80 -4.72; Al 2.10 0.83 -2.43; Al 0.81 -2.11 -2.43; Al -0.85 2.13 -2.43; Al -2.14 -0.82 -2.42"}}], "run_times": ["rev-vdW-DF2 single points on a crystal at several volumes in VASP, 2 runs (1 to 6 atoms): 406 to 532 s each on 16 vCPUs (AMD EPYC).", "RPBE single points on a crystal at several volumes in VASP, 2 runs (1 to 6 atoms): 24 to 125 s each on 16 vCPUs (AMD EPYC).", "BEEF-vdW single points on a crystal at several volumes in VASP, 2 runs (1 to 6 atoms): 333 to 625 s each on 16 vCPUs (AMD EPYC).", "r²SCAN+rVV10 single points on a crystal at several volumes in VASP, 2 runs (1 to 6 atoms): 81 to 693 s each on 16 vCPUs (AMD EPYC).", "a search with the learned potential PET-MAD, 3 runs (68 atoms): 62 to 74 s each on 16 vCPUs (AMD EPYC).", "rev-vdW-DF2 relaxation of a slab in VASP, with the learned potential PET-MAD choosing the steps, 4 runs (68 atoms): 577 to 927 s each on 16 vCPUs (AMD EPYC, Intel Xeon).", "rev-vdW-DF2 single point on a slab in VASP, with Bader's charges by critic2, 3 runs (68 atoms): 396 to 570 s each on 16 vCPUs (AMD EPYC, Intel Xeon).", "RPBE, BEEF-vdW and r²SCAN+rVV10 single points on a slab in VASP, 3 runs (68 atoms): 2,288 to 3,734 s each on 16 vCPUs (AMD EPYC).", "rev-vdW-DF2 test for spin in VASP, 3 runs (68 atoms): 1,511 to 2,399 s each on 16 vCPUs (AMD EPYC).", "rev-vdW-DF2 relaxation of a molecule, and its single points in four functionals, in VASP, 2 runs (2 to 4 atoms): 132 to 462 s each on 16 vCPUs (AMD EPYC)."]}